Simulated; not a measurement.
{"formula": "Ag3NbS4", "space_group": "Pmn2_1", "property": "orbital make-up of the electronic states", "method": {"name": "r²SCAN, with Löwdin's projections of the states", "program": "our DFT code", "known_error": "In our tests on 61 crystals, our DFT code and VASP agreed within 0.05 eV on a centre and 1 point on a share nine times in ten, but another choice of orbitals often changes a share by 10 to 60% of itself, and typically moves a centre by 0.1 eV, or by 0.3 for an early metal's d and 0.7 for a metal's p."}, "notes": ["Our DFT code projects the states on free atoms' orbitals, made orthogonal by Löwdin's method, and our own script averages over energy, so counts and shares are approximate.", "A shell's centre is the mean energy of the middle 80% of its filled states, over all its element's atoms, and its marks are the means around their 10% and 90% points. Its count includes its share of the bonds, so a formally empty shell has one too.", "Energies are from the valence-band top, and states are counted down to −12 eV, or −17 for Nb 4d and S 3p. A shell may have gaps between its marks, so its centre is a mean and needn't be a level. Weight in a distant band can pull a mark far out, and the centre too.", "The shares of the highest filled and the lowest empty state are means over any states that are degenerate with them. Those within 0.3 eV can differ, since a flatter band nearby can outweigh that state.", "The rest of the states lies in shells that aren't named, such as most elements' outer s, or in no orbital, as between the atoms. Most metals' empty p shells aren't projected on, so their neighbours' counts and shares take in part of that weight.", "The remaining notes are on the crystal's structure and ground state.", "r²SCAN puts Cu's and Ag's filled d levels too high, so such a compound's gap is typically 0.6 to 1.1 eV too narrow, and can close."], "structure": {"cell": {"a": 7.915, "b": 6.957, "c": 6.803}, "sites": [["Ag", "2a", 0, 0.1535, 0], ["Ag", "4b", 0.2488, 0.3236, 0.4932], ["Nb", "2a", 0, 0.8235, 0.5136], ["S", "2a", 0, 0.1332, 0.6298], ["S", "2a", 0, 0.8257, 0.178], ["S", "4b", 0.2388, 0.6675, 0.6244]], "relaxed_in": "r²SCAN", "starting_structure": "a calculated one from the Open Quantum Materials Database"}, "values": {"filled_shells": {"Ag 4d": {"electrons_per_atom": 9.8, "centre_eV": -3.27, "lower_mark_eV": -4.6, "upper_mark_eV": -1.4}, "Nb 4d": {"electrons_per_atom": 3.8, "centre_eV": null, "lower_mark_eV": null, "upper_mark_eV": -1.2}, "S 3p": {"electrons_per_atom": 4.7, "centre_eV": -3.09, "lower_mark_eV": -4.7, "upper_mark_eV": -0.8}}, "shares_within_0.3_eV_of_the_valence_band_top_percent": {"S 3p": 65, "Ag 4d": 30, "Nb 4d": 2, "the rest": 3}, "shares_within_0.3_eV_of_the_conduction_band_bottom_percent": {"Nb 4d": 59, "S 3p": 21, "Ag 4d": 3, "the rest": 17}, "shares_of_the_highest_filled_state_percent": {"S 3p": 67, "Ag 4d": 29, "Nb 4d": 1, "the rest": 2}, "shares_of_the_lowest_empty_state_percent": {"Nb 4d": 62, "S 3p": 15, "Ag 4d": 3, "the rest": 20}}, "ground_state": {"method": "r²SCAN", "program": "our DFT code", "energy_above_hull_meV_per_atom": 9, "magnetic_order": "none"}, "notes_on_the_results": {"notes": ["Part of Nb 4d lies far down, among the s bands, which pull its lower mark down to −8.4 eV, and can pull its centre too, which comes out at −3.17 eV, so neither is given as a value.", "The remaining notes are on the crystal's structure and ground state.", "The crystal lies 9 meV per atom above another structure of this formula, one built by analogy with a form of Cu₃NbS₄, in space group P-43m."]}, "run_times": {"this_property": ["Our DFT code, r²SCAN single point with density of states (16 atoms, 4×4×4 k-mesh, 448-point k-mesh for the density of states): 57 s on 16 vCPUs (AMD EPYC)."]}}